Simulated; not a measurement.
{"formula": "BaSrCu2Se2F2", "space_group": "P4mm", "property": "large polarons", "method": {"name": "r²SCAN, by Fröhlich's model and Feynman's solution of it, from the band masses, the Born charges and the vibrations at Γ", "program": "dft", "known_error": "In our tests on six simple semiconductors and halides, the electrons' coupling lay within 20% of the value that follows from measurements in five (listed by Devreese, arXiv:cond-mat/0004497) and was half of it in CuCl (whose measured phonon we took from memory), and holes, edges of d or f bands and compounds of Pb, Bi or Po weren't tested."}, "notes": ["Spin–orbit coupling is left out. Where an edge is made of the levels of Se, other than s levels, it can change that carrier's mass severalfold, and the other values change with the mass.", "Masses are in electron masses, at the polar phonons' energy from each band edge, and α is the Fröhlich coupling. The model leaves out short-range forces, which can trap a carrier whatever its α.", "The remaining notes are on the crystal's structure and ground state.", "r²SCAN puts Cu's and Ag's filled d levels too high, so such a compound's gap is typically 0.6 to 1.1 eV too narrow, and can close."], "structure": {"cell": {"a": 4.134, "c": 9.022}, "sites": [["Ba", "1a", 0, 0, 0], ["Sr", "1b", 0.5, 0.5, 0.3323], ["Cu", "2c", 0.5, 0, 0.659], ["Se", "1a", 0, 0, 0.501], ["Se", "1b", 0.5, 0.5, 0.8199], ["F", "2c", 0.5, 0, 0.1803]], "relaxed_in": "r²SCAN", "starting_structure": "a calculated one from the Open Quantum Materials Database"}, "values": {"electron_frohlich_coupling": 1.35, "electron_polaron_binding_meV": 39, "electron_polaron_mass_m_e": 0.4, "hole_frohlich_coupling": 3.1, "hole_polaron_binding_meV": 95, "hole_polaron_mass_m_e": null, "mean_longitudinal_polar_phonon_meV": 28}, "ground_state": {"method": "r²SCAN", "program": "dft", "energy_above_hull_meV_per_atom": 6, "magnetic_order": "none"}, "notes_on_the_results": {"notes": ["ε∞ is 5.42 and ε₀ is 12.7, and 1/ε∞ − 1/ε₀, as a mean over directions, is 0.108. The longitudinal polar modes that screen most lie between 18 and 43 meV.", "Electrons, at Γ: the conductivity mass is 0.31, and α uses ⟨√m⟩² = 0.31. Summed over the polar modes, α is 1.35, and with a mean phonon of 29 meV the length √(ħ/2mω) is 20.7 Å. The polaron is bound by 39.4 meV, and its mass is 0.40.", "Holes, at Γ: the conductivity mass is 1.0, and α uses ⟨√m⟩² = 1.5, over 2 bands. Summed over the polar modes, α is 3.10, and with a mean phonon of 29 meV the length √(ħ/2mω) is 9.3 Å. The polaron is bound by 95.2 meV, and its mass is 2.4. With the band's anisotropy, the coupling adds to the polaron's mass, to first order, as α = 3.98 would in a round band. The bands' mixing, which is left out, would make the polaron heavier. By direction and band, the masses run from about 0.31 to 30 or more, so one mass stands for them only roughly. The band is no ellipsoid, and by a rough estimate its warping could change the polaron's mass by over a fifth. So the polaron's mass counts as no value.", "Each band within 0.12 eV of an edge is calculated out to 0.4 Å⁻¹ from it, and interpolated smoothly between the calculated directions. The conductivity mass is from the carriers' mean squared speed in those bands, by Boltzmann's weights. Their kT is set to two fifths of the phonons' energy, so that a parabolic band's current would be carried at that energy.", "For the coupling and the range of masses, a band is taken as a parabola in each direction, which understates α and the polaron's mass where it flattens further out. Where it doesn't reach the phonons' energy, the parabola is fitted where it comes nearest to that, and is rough. In the coupling, a split-off band counts by its Boltzmann factor at 300 K, or is left out if it's over 0.04 eV away and flat in some direction. A polaron's mass is the conductivity mass times the factor that Feynman's whole solution gives for the ellipsoid that best fits its band."]}, "run_times": {"this_property": ["r²SCAN DFPT Γ-point phonons, permittivity and Born charges with their ground state (8 atoms, 100 k-points, further k-points of its own for the field's response): 36 s on 16 vCPUs (AMD EPYC).", "r²SCAN single point with band energies (8 atoms, 64 k-points, bands at 49 k-points): 20 s on 4 vCPUs (AMD EPYC).", "r²SCAN single point with band energies (8 atoms, 64 k-points, bands at 169 k-points): 18 s on 4 vCPUs (Intel Xeon).", "Together these used 12 vCPU-minutes."]}}